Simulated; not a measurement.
{"formula": "Cu5GaAl2", "space_group": "I4/mmm", "property": "relaxed structure and formation energy", "method": {"name": "r²SCAN", "program": "dft", "known_error": "On alloys and other crystals with few anions or none in our tests, it missed measured formation enthalpies by 0.05 eV per atom and volumes by 1.5% on average. Its competing phases and elements may have used any of our builds. Put on one zero, their energies agreed within 0.13 meV per atom in nine of ten, but about one magnetic run in fifty ended in another state."}, "notes": ["A learned potential took the relaxation's first steps, and DFT finished it. No distortion of lower symmetry was looked for, except any that an order of spins or orbitals brings, so the crystal may be unstable against one.", "The hull is built from a list of measured and predicted phases of these elements, in the same method. Most of those were relaxed by a learned potential and then loosely by DFT, which in a few left the potential's cell as it was.", "In our tests the cohesive energies of 22 transition metals missed by 0.4 eV per atom on average, and a compound carries its elements' errors in proportion.", "The states at the Fermi level are averaged over about 0.1 eV.", "A label such as Cu1 counts that element's sites, in the structure's order.", "The formation energy is relative to fcc Cu, α-Ga and fcc Al.", "Our list of phases has no other structure of this formula, so none was compared."], "values": {"formation_energy_eV_per_atom": -0.164, "energy_above_hull_meV_per_atom": 41, "cohesive_energy_eV_per_atom": 3.85, "band_gap_eV": 0.0, "states_at_fermi_level_per_eV_per_atom": 0.21, "unenhanced_sommerfeld_coefficient_mJ_per_K2_per_mol_of_atoms": 0.49, "density_g_per_cm3": 7.33, "volume_Å3_per_atom": 12.5, "magnetic_order": "none", "dimensions_of_bonding": 3, "is_polar": false, "nearest_neighbours_Å": {"Cu–Al": 2.51, "Cu–Cu": 2.53, "Cu–Ga": 2.53}, "neighbours": {"Cu1": "8 Cu at 2.53 Å, 2 Al at 2.77 Å and 4 Ga at 2.98 Å", "Cu2": "4 Al (2 at 2.51 and 2 at 2.57 Å), 8 Cu at 2.53 to 2.98 Å and 2 Ga at 2.53 Å", "Ga": "12 Cu (8 at 2.53 and 4 at 2.98 Å) and 2 Al at 2.87 Å", "Al": "9 Cu (4 at 2.51, 4 at 2.57 and 1 at 2.77 Å), 1 Ga at 2.87 Å and 4 Al at 2.98 Å"}, "lowest_mixture_of_other_formulas": [{"formula": "Cu9Al4", "space_group": "P-43m", "share_of_atoms": 0.812, "formation_energy_eV_per_atom": -0.23, "structure_is_from": "the Materials Project"}, {"formula": "CuGa2", "space_group": "Fm-3m", "share_of_atoms": 0.188, "formation_energy_eV_per_atom": -0.099, "structure_is_by_analogy": true}], "energy_above_that_mixture_meV_per_atom": 41}, "structure": {"cell": {"a": 4.213, "c": 11.266}, "sites": [["Cu", "2a", 0, 0, 0], ["Cu", "8g", 0, 0.5, 0.1244], ["Ga", "2b", 0, 0, 0.5], ["Al", "4e", 0, 0, 0.2454]], "relaxed_in": "r²SCAN", "before_relaxation": {"source": "a calculated one from the Alexandria database", "space_group": "I4/mmm", "cell": {"a": 4.209, "c": 11.692}, "sites": [["Cu", "2a", 0, 0, 0], ["Cu", "8g", 0, 0.5, 0.1253], ["Ga", "2b", 0, 0, 0.5], ["Al", "4e", 0, 0, 0.2453]]}}, "notes_on_the_results": {"notes": ["The CuGa₂ in the mixture lies 21 meV per atom below a measured form, which is in space group P4/mmm (COD 1524302).", "No lower state came from starting with parallel spins."]}, "run_times": {"relaxation_and_ground_state": ["The learned potential PET-MAD, first guess at the structure, which DFT may not use (8 atoms): 11 s on 4 vCPUs (AMD EPYC).", "r²SCAN single point, 5 runs (8 atoms): from 7 s (400 k-points, light settings) to 12 s (864 k-points) on 4 vCPUs (AMD EPYC), summing to 48 s.", "r²SCAN relaxation (8 atoms, 400 k-points, 6 steps): 15 s on 4 vCPUs (AMD EPYC).", "r²SCAN relaxation (8 atoms, 864 k-points, 5 steps): 5 s on 16 vCPUs (AMD EPYC).", "r²SCAN single point with band energies (8 atoms, 512 k-points, bands at 187 k-points): 16 s on 4 vCPUs (AMD EPYC).", "Together these used 7.3 vCPU-minutes."]}}